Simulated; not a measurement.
{"formula": "In2Te2S", "space_group": "C2/m", "property": "Seebeck coefficient against doping and temperature", "of": {"carriers": "electrons"}, "method": {"name": "Boltzmann equation at a constant relaxation time, on HSE06's bands with spin–orbit coupling, as our own script fitted them to its levels and r²SCAN's", "program": "The DFT code and BoltzTraP2 26.3.1", "known_error": "In our only tests with gaps over 1 eV in r²SCAN, on three oxides and TiCoSb, whose gaps reach 2.2 eV, it fell short of all 14 measured coefficients, typically by a third."}, "notes": ["BoltzTraP2 interpolated the bands from 248 k-points that symmetry leaves distinct, and misses further points near the edges by about 1 meV.", "Each mass is that of one parabolic band with as many electrons and the same conductivity or Seebeck coefficient.", "The values without an axis are for grains of all orientations side by side. In so low a symmetry the axes are the conductivity's principal ones, which are found anew at each doping and temperature.", "While one sign of carrier conducts, the coefficient depends on how the relaxation time changes with energy, and not on its length. The second set of values has scattering in proportion to the density of states, which in doped crystals missed measurements by more, nearly always falling short, and sometimes had the wrong sign.", "Doping only moves the Fermi level in the static crystal's bands, which is crude at 10²¹ per cm³. Phonon drag and polarons are left out, and whether the crystal can be so doped or so heated isn't calculated.", "The remaining notes are on the crystal's structure and ground state.", "The gap in r²SCAN+rVV10 is typically 20 to 30% too narrow, by our tests.", "With spin–orbit coupling a gap in r²SCAN+rVV10 is usually too narrow, so it needn't be nearer the real one than the gap without."], "caution": "Some of these results are doubtful; see the notes after them.", "values": {"net_doping_per_cm3": [1e+18, 1e+19, 1e+20, 1e+21], "seebeck_coefficient_microvolt_per_K": {"300 K": [-442, -251, -107, -41], "600 K": [-560, -364, -189, -74], "900 K": [-632, -435, -248, -100]}, "seebeck_coefficient_with_scattering_by_density_of_states_microvolt_per_K": {"300 K": [-379, -188, -43, -19], "600 K": [-475, -280, -109, -32], "900 K": [-541, -344, -162, -49]}, "seebeck_coefficient_by_axis_microvolt_per_K": {"best conducting": {"300 K": [-448, -256, -114, -39], "600 K": [-566, -370, -193, -71], "900 K": [-634, -437, -249, -98]}, "second": {"300 K": [-429, -237, -91, -48], "600 K": [-541, -346, -174, -80], "900 K": [-619, -422, -239, -101]}, "third": {"300 K": [-442, -247, -91, -53], "600 K": [-562, -367, -202, -95], "900 K": [-656, -459, -276, -127]}}, "conductivity_over_relaxation_time_1e18_per_ohm_m_s": {"300 K": [0.07, 0.69, 6.2, 46], "600 K": [0.061, 0.61, 5.7, 45], "900 K": [0.055, 0.54, 5.2, 43]}, "conductivity_over_relaxation_time_by_axis_1e18_per_ohm_m_s": {"best conducting": {"300 K": [0.14, 1.4, 13, 100], "600 K": [0.13, 1.3, 13, 99], "900 K": [0.12, 1.2, 12, 94]}, "second": {"300 K": [0.058, 0.57, 4.4, 30], "600 K": [0.044, 0.44, 3.8, 29], "900 K": [0.037, 0.36, 3.4, 27]}, "third": {"300 K": [0.0086, 0.085, 0.69, 6.6], "600 K": [0.0073, 0.072, 0.66, 6.8], "900 K": [0.0069, 0.069, 0.67, 6.9]}}, "undoped_seebeck_coefficient_microvolt_per_K": {"900 K": -510}, "undoped_seebeck_coefficient_with_scattering_by_density_of_states_microvolt_per_K": {"900 K": -620}, "undoped_seebeck_coefficient_by_axis_microvolt_per_K": {"best conducting": {"900 K": -501}, "second": {"900 K": -882}, "third": {"900 K": 253}}, "undoped_conductivity_over_relaxation_time_1e18_per_ohm_m_s": {"900 K": 9.7e-05}, "undoped_conductivity_over_relaxation_time_by_axis_1e18_per_ohm_m_s": {"best conducting": {"900 K": 0.00022}, "second": {"900 K": 5.3e-05}, "third": {"900 K": 2.3e-05}}, "undoped_carriers_of_each_sign_per_cm3": {"900 K": 1300000000000000.0}, "fermi_level_above_the_conduction_band_bottom_eV": {"300 K": [-0.07, 0.0, 0.1, 0.33], "600 K": [-0.2, -0.08, 0.07, 0.32], "900 K": [-0.36, -0.18, 0.02, 0.3]}, "conductivity_mass_in_electron_masses": {"300 K": [0.4, 0.41, 0.46, 0.62], "600 K": [0.46, 0.46, 0.5, 0.63], "900 K": [0.52, 0.52, 0.54, 0.66]}, "seebeck_mass_in_electron_masses": {"300 K": [0.67, 0.68, 0.84, 1.4], "600 K": [0.84, 0.85, 0.94, 1.3], "900 K": [0.98, 0.98, 1.0, 1.2]}, "highest_power_factor_over_relaxation_time_1e10_W_per_m_K2_s": {"300 K": 8.0, "600 K": 26, "900 K": 46}, "doping_at_that_power_factor_per_cm3": {"300 K": 9e+20, "600 K": 7e+20, "900 K": 6e+20}, "seebeck_coefficient_at_that_power_factor_microvolt_per_K": {"300 K": -45, "600 K": -90, "900 K": -129}, "with_a_coefficient_of_at_least_100_microvolt_per_K": {"highest_power_factor_over_relaxation_time_1e10_W_per_m_K2_s": {"300 K": 7.3, "600 K": 26}, "doping_at_that_power_factor_per_cm3": {"300 K": 1e+20, "600 K": 5e+20}, "seebeck_coefficient_at_that_power_factor_microvolt_per_K": {"300 K": -101, "600 K": -100}}, "gap_of_these_bands_eV": 1.79}, "structure": {"cell": {"a": 15.414, "b": 4.317, "c": 11.884, "beta": 118.47}, "sites": [["In", "4i", 0.1514, 0, 0.0056], ["In", "4i", 0.2192, 0, 0.3619], ["Te", "4i", 0.1454, 0, 0.5438], ["Te", "4i", 0.3676, 0, 0.1578], ["S", "4i", 0.0816, 0, 0.1502]], "relaxed_in": "r²SCAN+rVV10", "starting_structure": "a calculated one from the Alexandria database"}, "ground_state": {"method": "r²SCAN+rVV10", "program": "dft", "energy_above_hull_meV_per_atom": 65, "magnetic_order": "none"}, "notes_on_the_results": {"notes": ["The bands are r²SCAN's, corrected by a fit to HSE06's own levels at 37 k-points. Near the edges the fit misses a point that is left out of it by about 6 meV, on average.", "The bands have a gap of 1.79 eV, against a gap of 1.41 eV in r²SCAN with spin–orbit coupling.", "Within 0.3 eV of their bottom, the conduction bands have minima at the zone-boundary point k = (1, 0, 0) (one valley), at Γ (one valley, 0.16 eV higher), at the zone-boundary point k = (0.5, 0.5, −0.5) (2 valleys, 0.25 eV higher) and at a point near k = (0.17, 0, 0.15) (2 valleys, 0.29 eV higher). Here k is in the reciprocal axes of the conventional cell. Valleys with a barrier of under 15 meV between them count as one.", "The undoped values hang on the gap, and the coefficient above all on the assumption that electrons and holes have the same relaxation time. At 900 K they hold only for a perfect crystal, since a real one's defects can outnumber so few carriers. At 900 K the coefficient can be tens of μV/K off, since the sums count no state over 18 kT from the Fermi level. At 300 and 600 K the gap is too wide for the sums to give them.", "The highest power factor is sought among the dopings of 10¹⁷ to 10²¹ per cm³ that give the coefficient the carriers' own sign, and leave the Fermi level within 0.5 eV of the gap. At 300 and 600 K its coefficient is under 100 μV/K in size, so the carriers' own conduction of heat would leave a poor thermoelectric."]}, "run_times": {"this_property": ["r²SCAN single point, 2 runs (10 atoms): 9 s (36 k-points) and 18 s (108 k-points) on 4 vCPUs (AMD EPYC).", "r²SCAN single point with band energies (10 atoms, 36 k-points, bands at 64 k-points): 5 s on 16 vCPUs (AMD EPYC).", "r²SCAN single point with band energies, 2 runs (10 atoms, 36 k-points): 13 s (bands at 10 k-points) and 15 s (bands at 26 k-points) on 4 vCPUs (AMD EPYC).", "r²SCAN+SOC single point with band energies, 6 runs (10 atoms, 36 k-points): from 10 s (bands at 7 k-points) to 33 s (bands at 70 k-points) on 16 vCPUs (AMD EPYC), summing to 2.3 min.", "Gaussian-process model of a hybrid's correction to the bands, 3 runs: 2 to 3 s each on 4 vCPUs, summing to 7 s.", "HSE06+SOC single point with band energies, 2 runs (10 atoms, 16 k-points, light settings): 2.2 min (bands at 12 k-points) and 2.5 min (bands at 18 k-points) on 16 vCPUs (AMD EPYC).", "BoltzTraP2, band interpolation and Boltzmann transport (10 atoms, 10 bands, 248 irreducible k-points): 9 s on 4 vCPUs (Intel Xeon).", "BoltzTraP2, band interpolation and search for valleys (10 atoms, 10 bands, 248 irreducible k-points): 9 s on 4 vCPUs (Intel Xeon).", "Together these used 2.0 vCPU-hours."]}}